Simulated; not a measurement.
{"formula": "LiTlF4", "space_group": "I4_1/a", "property": "relaxed structure and formation energy", "method": {"name": "r²SCAN", "program": "our DFT code", "known_error": "On oxides and halides in our tests, it missed measured formation enthalpies by 0.07 eV per atom and volumes by 1% on average. Its competing phases and elements may have used any of our builds. Put on one zero, their energies agreed within 0.13 meV per atom in nine of ten, but about one magnetic run in fifty ended in another state."}, "notes": ["A learned potential took the relaxation's first steps, and DFT finished it. No distortion of lower symmetry was looked for, except any that an order of spins or orbitals brings, so the crystal may be unstable against one.", "The values with spin–orbit coupling rest on a further run, with no atom moved. All the others leave it out. In our tests on six compounds, our DFT code and VASP differed by 0.01 eV per atom on average in the coupling's effect on the formation energy.", "The hull is built from a list of measured and predicted phases of these elements, in the same method. Most of those were relaxed by a learned potential and then loosely by DFT, which in a few left the potential's cell as it was.", "Without spin–orbit coupling, which lowers free atoms of Tl, Pb, Bi and Po, the cohesive energy is too high.", "The formation energy is relative to bcc Li, hcp Tl and F₂ molecules.", "The gap of a halide in r²SCAN is typically 25 to 35% too narrow, by our tests."], "structure": {"origin_choice": 2, "cell": {"a": 5.149, "c": 10.648}, "sites": [["Li", "4a", 0, 0.25, 0.125], ["Tl", "4b", 0, 0.25, 0.625], ["F", "16f", 0.1682, 0.0263, 0.7932]], "relaxed_in": "r²SCAN", "before_relaxation": {"source": "a calculated one, made by putting other elements into a structure from the Materials Project or the Crystallography Open Database and relaxing it with the learned potential PET-OMat", "space_group": "I4_1/a", "origin_choice": 2, "cell": {"a": 5.234, "c": 10.886}, "sites": [["Li", "4a", 0, 0.25, 0.125], ["Tl", "4b", 0, 0.25, 0.625], ["F", "16f", 0.1729, 0.0254, 0.7939]]}}, "values": {"formation_energy_eV_per_atom": -2.429, "energy_above_hull_meV_per_atom": 0, "cohesive_energy_eV_per_atom": 3.62, "band_gap_eV": 3.42, "gap_is_direct": false, "least_direct_gap_eV": 3.57, "density_g_per_cm3": 6.76, "volume_Å3_per_atom": 11.76, "magnetic_order": "none", "formation_energy_with_spin_orbit_eV_per_atom": -2.405, "band_gap_with_spin_orbit_eV": 3.42, "least_direct_gap_with_spin_orbit_eV": 3.59, "dimensions_of_bonding": 3, "is_polar": false, "nearest_neighbours_Å": {"Li–F": 1.88, "Tl–F": 2.24}, "neighbours": {"Li": "4 F at 1.88 Å [LiF₄ tetrahedron, angles 102 to 125°]", "Tl": "8 F (4 at 2.24 and 4 at 2.30 Å) [TlF₈ triangular dodecahedron]", "F": "1 Li at 1.88 Å and 2 Tl at 2.24 and 2.30 Å"}, "shortest_distances_of_other_pairs_Å": {"Li–Tl": 3.64, "Li–Li": 3.7, "Tl–Tl": 3.7}, "lowest_mixture_of_other_formulas": [{"formula": "TlF3", "space_group": "Pnma", "share_of_atoms": 0.667, "formation_energy_eV_per_atom": -2.006, "structure_is_from": "the Materials Project"}, {"formula": "LiF", "space_group": "Fm-3m", "share_of_atoms": 0.333, "formation_energy_eV_per_atom": -3.171, "structure_is_from": "the Materials Project"}], "energy_above_that_mixture_meV_per_atom": -35}, "notes_on_the_results": {"notes": ["Through its 4 F, Li shares corners with 8 Tl. Through its 8 F, Tl shares edges with 4 Tl, and corners with 8 Li.", "Another structure of this formula, one built by analogy with a form of LiInF₄, in space group Pbcn, lies 19 meV per atom above the crystal.", "The relaxed crystal is itself among the listed phases, one from OQMD.", "No moments survive from a start with parallel spins.", "The band gap is indirect, from a point near k = (0.17, 0.06, 1) to Γ. The least direct gap lies at Γ. Here k is in the reciprocal axes of the conventional cell."]}, "run_times": {"relaxation_and_ground_state": ["The learned potential PET-MAD, first guess at the structure, which DFT may not use (12 atoms): 20 s on 4 vCPUs (AMD EPYC).", "Our DFT code, r²SCAN single point, 3 runs (12 atoms): from 4 s (4×4×4 k-mesh) to 8 s (245 k-points) on 4 vCPUs (AMD EPYC), summing to 18 s.", "Our DFT code, r²SCAN relaxation (12 atoms, 75 k-points, 6 steps): 10 s on 4 vCPUs (Intel Xeon).", "Our DFT code, r²SCAN single point with band energies, 3 runs (12 atoms, 75 k-points): from 6 s (bands at 28 k-points) to 8 s (bands at 81 k-points) on 4 vCPUs, summing to 21 s.", "Our DFT code, r²SCAN+SOC single point with band energies (12 atoms, 4×4×4 k-mesh, bands at 10 k-points): 5 s on 16 vCPUs (AMD EPYC).", "Together these used 5.9 vCPU-minutes."]}}